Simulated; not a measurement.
{"formula": "Rb2MnO4", "space_group": "Pnma", "property": "relaxed structure and formation energy", "method": {"name": "r²SCAN+U (U = 1.7 eV on Mn)", "program": "dft", "known_error": "On oxides and halides with a U in our tests, it missed measured formation enthalpies by 0.03 eV per atom and volumes by 1% on average. Its competing phases and elements may have used one too. Put on one zero, their energies agreed within 0.13 meV per atom in nine of ten, but about one magnetic run in fifty ended in another state."}, "notes": ["A learned potential took the relaxation's first steps, and DFT finished it. No distortion of lower symmetry was looked for, except any that an order of spins or orbitals brings, so the crystal may be unstable against one.", "The hull is built from a list of measured and predicted phases of these elements, in the same method. Most of those were relaxed by a learned potential and then loosely by DFT, which in a few left the potential's cell as it was.", "The energies of the metals with a U, and of O₂, F₂ and Cl₂, each have a shift that is fitted to measured formation enthalpies.", "A label such as Rb1 counts that element's sites, in the structure's order.", "The formation energy is relative to bcc Rb, Mn's fitted energy and O₂'s fitted energy.", "Our list of phases has no other structure of this formula, so none was compared.", "In our tests on oxides, the gap in r²SCAN with a U missed measured ones by 0.5 eV on average, and was about as often too wide as too narrow.", "r²SCAN+U can choose the wrong magnetic order, or give one to a crystal that really has none."], "caution": "Some of these results are doubtful; see the notes after them.", "values": {"formation_energy_eV_per_atom": -1.685, "energy_above_hull_meV_per_atom": 0, "band_gap_eV": 0.35, "gap_is_direct": true, "least_direct_gap_eV": 0.35, "density_g_per_cm3": 3.75, "volume_Å3_per_atom": 18.35, "magnetic_order": "ferromagnetic", "kind_of_order_is_decided_in_this_method": false, "net_moment_μB_per_formula_unit": 1.0, "dimensions_of_bonding": 3, "is_polar": false, "nearest_neighbours_Å": {"Mn–O": 1.64, "Rb–O": 2.82}, "neighbours": {"Rb1": "9 O at 2.82 to 3.24 Å", "Rb2": "10 O at 2.90 to 3.43 Å [1 more O at 3.63 Å]", "Mn": "4 O at 1.64 Å [MnO₄ tetrahedron]", "O1": "1 Mn at 1.64 Å and 5 Rb (4 at 2.82 to 3.04 and 1 at 3.43 Å)", "O2": "1 Mn at 1.64 Å and 4 Rb (1 at 2.90, 1 at 3.01 and 2 at 3.24 Å)", "O3": "1 Mn at 1.64 Å and 5 Rb at 2.89 to 3.29 Å"}, "shortest_distances_of_other_pairs_Å": {"Rb–Mn": 3.46, "Rb–Rb": 3.97}, "lowest_mixture_of_other_formulas": [{"formula": "Rb11Mn4O16", "space_group": "I-42m", "share_of_atoms": 0.443, "formation_energy_eV_per_atom": -1.764, "structure_is_by_analogy": true}, {"formula": "Rb2Mn3O7", "space_group": "P-1", "share_of_atoms": 0.343, "formation_energy_eV_per_atom": -1.91, "structure_is_by_analogy": true}, {"formula": "RbO2", "space_group": "I4/mmm", "share_of_atoms": 0.214, "formation_energy_eV_per_atom": -1.022, "structure_is_from": "the Materials Project"}], "energy_above_that_mixture_meV_per_atom": -30}, "structure": {"cell": {"a": 7.993, "b": 6.024, "c": 10.67}, "sites": [["Rb", "4c", 0.0163, 0.25, 0.1951], ["Rb", "4c", 0.3338, 0.25, 0.9094], ["Mn", "4c", 0.2661, 0.25, 0.579], ["O", "4c", 0.2066, 0.25, 0.4314], ["O", "4c", 0.4705, 0.25, 0.5848], ["O", "8d", 0.1901, 0.0294, 0.6487]], "relaxed_in": "r²SCAN+U (U = 1.7 eV on Mn)", "before_relaxation": {"source": "a calculated one from the Materials Project", "space_group": "Pnma", "cell": {"a": 7.986, "b": 6.027, "c": 10.653}, "sites": [["Rb", "4c", 0.0152, 0.25, 0.1955], ["Rb", "4c", 0.3355, 0.25, 0.9107], ["Mn", "4c", 0.2672, 0.25, 0.5797], ["O", "4c", 0.2045, 0.25, 0.432], ["O", "4c", 0.4726, 0.25, 0.5835], ["O", "8d", 0.192, 0.0287, 0.6505]]}}, "notes_on_the_results": {"notes": ["The lowest orders that were compared lie within 1 meV per magnetic atom of each other, so in this method the crystal would order only below about 10 K, if at all, unless other pairs of spins couple more strongly.", "The relaxed crystal is itself among the listed phases, one from OQMD.", "The magnetic order is undecided, since the lowest states are too close to rank with confidence.", "The gap depends on the order: in r²SCAN+U and on the same k-points, another state, with opposed spins and no net moment, has a gap that is 0.27 eV wider.", "Occupations of the d shells' natural orbitals, out of 1 for each spin, with U = 1.7 eV on Mn: Mn, majority 0.99, 0.54, 0.52 × 2, 0.48 and minority 0.46 × 2, 0.45, 0.41, 0.34.", "The electrons with a U may settle in several states, and this is the lowest that a search found in this cell.", "The band gap is direct, at Γ. Both edges of the gap belong to the majority spin."]}, "run_times": {"relaxation_and_ground_state": ["The learned potential PET-OMat, first guess at the structure, which DFT may not use (28 atoms): 8 s on 4 vCPUs (Intel Xeon).", "r²SCAN+U single point, 5 runs (28 atoms): from 19 s (12 k-points, spin-polarised, light settings) to 36 s (24 k-points, spin-polarised) on 4 vCPUs (AMD EPYC), summing to 2.1 min.", "r²SCAN+U single point, 23 runs (spin-polarised): from 15 s (28 atoms, 54 k-points, light settings) to 62 s (56 atoms, 48 k-points) on 16 vCPUs (AMD EPYC), summing to 12 min.", "r²SCAN+U search for the lowest filling of the orbitals, 2 runs (28 atoms, 8 k-points, spin-polarised, light settings): 29 s to 8.4 min each on 4 vCPUs (AMD EPYC).", "r²SCAN+U relaxation (28 atoms, 36 k-points, spin-polarised, 5 steps): 39 s on 16 vCPUs (AMD EPYC).", "r²SCAN+U single point with band energies, 2 runs (28 atoms, 96 k-points, spin-polarised): 27 s (bands at 4 k-points) and 74 s (bands at 68 k-points) on 16 vCPUs.", "Together these used 4.5 vCPU-hours."]}}